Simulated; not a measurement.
{"formula": "Pd8AgAl2", "space_group": "Immm", "property": "relaxed structure and formation energy", "method": {"name": "r²SCAN", "program": "dft", "known_error": "On alloys and other crystals with few anions or none in our tests, it missed measured formation enthalpies by 0.05 eV per atom and volumes by 1.5% on average. Its competing phases and elements may have used any of our builds. Put on one zero, their energies agreed within 0.13 meV per atom in nine of ten, but about one magnetic run in fifty ended in another state."}, "notes": ["A learned potential took the relaxation's first steps, and DFT finished it. No distortion of lower symmetry was looked for, except any that an order of spins or orbitals brings, so the crystal may be unstable against one.", "The hull is built from a list of measured and predicted phases of these elements, in the same method. Most of those were relaxed by a learned potential and then loosely by DFT, which in a few left the potential's cell as it was.", "In our tests the cohesive energies of 22 transition metals missed by 0.4 eV per atom on average, and a compound carries its elements' errors in proportion.", "The states at the Fermi level are averaged over about 0.1 eV.", "A label such as Pd1 counts that element's sites, in the structure's order.", "The formation energy is relative to fcc Pd (ferromagnetic in r²SCAN, unlike the real metal; the moments lower that metal by about 10 meV per Pd atom), fcc Ag and fcc Al.", "Our list of phases has no other structure of this formula, so none was compared."], "structure": {"cell": {"a": 4.044, "b": 6.896, "c": 11.985}, "sites": [["Pd", "4g", 0, 0.3071, 0], ["Pd", "4i", 0, 0, 0.152], ["Pd", "8l", 0, 0.2164, 0.3394], ["Ag", "2b", 0, 0.5, 0.5], ["Al", "4j", 0.5, 0, 0.3043]], "relaxed_in": "r²SCAN", "before_relaxation": {"source": "a calculated one from the Alexandria database", "space_group": "Immm", "cell": {"a": 4.078, "b": 6.975, "c": 12.108}, "sites": [["Pd", "4g", 0, 0.3074, 0], ["Pd", "4i", 0, 0, 0.1522], ["Pd", "8l", 0, 0.2161, 0.3394], ["Ag", "2b", 0, 0.5, 0.5], ["Al", "4j", 0.5, 0, 0.304]]}}, "values": {"formation_energy_eV_per_atom": -0.448, "energy_above_hull_meV_per_atom": 47, "cohesive_energy_eV_per_atom": 4.34, "band_gap_eV": 0.0, "states_at_fermi_level_per_eV_per_atom": 0.42, "unenhanced_sommerfeld_coefficient_mJ_per_K2_per_mol_of_atoms": 0.98, "density_g_per_cm3": 10.07, "volume_Å3_per_atom": 15.19, "magnetic_order": "none", "dimensions_of_bonding": 3, "is_polar": false, "nearest_neighbours_Å": {"Pd–Al": 2.55, "Pd–Pd": 2.66, "Pd–Ag": 2.72}, "neighbours": {"Pd1": "7 Pd (1 at 2.66, 2 at 2.79 and 4 at 2.80 Å), 2 Al at 2.70 Å and 2 Ag at 2.93 Å", "Pd2": "8 Pd (2 at 2.70, 2 at 2.79 and 4 at 2.81 Å), 2 Ag at 2.72 Å and 2 Al at 2.72 Å [cuboctahedron]", "Pd3": "3 Al (2 at 2.55 and 1 at 2.61 Å), 8 Pd at 2.70 to 2.98 Å and 1 Ag at 2.74 Å", "Ag": "12 Pd (4 at 2.72, 4 at 2.74 and 4 at 2.93 Å) [cuboctahedron]", "Al": "10 Pd at 2.55 to 2.72 Å"}, "shortest_distances_of_other_pairs_Å": {"Ag–Al": 3.65}, "lowest_mixture_of_other_formulas": [{"formula": "Pd5Al", "space_group": "Pnma", "share_of_atoms": 0.561, "formation_energy_eV_per_atom": -0.463, "structure_is_from": "the Materials Project"}, {"formula": "Pd13Al5", "space_group": "C2/m", "share_of_atoms": 0.318, "formation_energy_eV_per_atom": -0.714, "structure_is_by_analogy": true}, {"formula": "PdAg3", "space_group": "P4/mmm", "share_of_atoms": 0.121, "formation_energy_eV_per_atom": -0.075, "structure_is_by_analogy": true}], "energy_above_that_mixture_meV_per_atom": 47}, "notes_on_the_results": {"notes": ["No lower state came from starting with parallel spins."]}, "run_times": {"relaxation_and_ground_state": ["The learned potential PET-MAD, first guess at the structure, which DFT may not use (11 atoms): 14 s on 4 vCPUs (AMD EPYC).", "r²SCAN single point, 5 runs (11 atoms): from 10 s (192 k-points, light settings) to 33 s (192 k-points, spin-polarised, light settings) on 4 vCPUs, summing to 94 s.", "r²SCAN relaxation, 2 runs (11 atoms): 10 s (243 k-points, 7 steps) and 14 s (540 k-points, 4 steps) on 16 vCPUs.", "r²SCAN single point with band energies (11 atoms, 300 k-points, bands at 233 k-points): 26 s on 16 vCPUs (Intel Xeon).", "Together these used 21 vCPU-minutes."]}}